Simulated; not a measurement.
{"formula": "CuCoIrS4", "space_group": "Imma", "property": "magnetic ground state among collinear orders", "method": {"name": "r²SCAN", "program": "dft", "known_error": "On metals of V to Ni other than oxides and halides in our tests, it told rightly whether a magnet has a net moment or is an antiferromagnet in 82 of 96, made strong magnets' net moments 14% too large on average, and gave moments to 13 of 22 that have no magnetic order. Its competing phases and elements may have used any of our builds. Put on one zero, their energies agreed within 0.13 meV per atom in nine of ten, but about one magnetic run in fifty ended in another state."}, "notes": ["The values leave out spin–orbit coupling."], "structure": {"cell": {"a": 6.693, "b": 6.966, "c": 9.644}, "sites": [["Cu", "4e", 0, 0.25, 0.6294], ["Co", "4c", 0.25, 0.25, 0.25], ["Ir", "4a", 0, 0, 0], ["S", "8h", 0, 0.0264, 0.2438], ["S", "8i", 0.2343, 0.25, 0.0146]], "relaxed_in": "r²SCAN", "starting_structure": "a calculated one from the Alexandria database"}, "values": {"magnetic_order": "none", "kind_of_order_is_decided_in_this_method": true, "net_moment_μB_per_formula_unit": 0.0}, "ground_state": {"method": "r²SCAN", "program": "dft", "energy_above_hull_meV_per_atom": 6}, "notes_on_the_results": {"notes": ["No lower state came from starting with parallel or opposed spins."]}}